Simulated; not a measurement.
{"title": "Further dissociation, on bare Mo(110): first SiH₄ dissociates at its bond to H; then the fragment gives H to the face; and in this step the fragment gives H to the face", "sort": "further dissociation", "process": "Steps of this sort occur in chemical vapour and atomic layer deposition. These molecules and this surface are one of many combinations that were calculated for comparison, and need not be a working process.", "equation": "SiH₂* → SiH* + H*", "notation": "A star marks what is bound to the surface.", "surface": "bare Mo(110), carrying the product of SiH₄ → SiH₃* + H*, and then of SiH₃* → SiH₂* + H*. Its Si atom is bonded to four Mo of the face's own", "molecules": ["SiH₄, silane"], "series": [{"series": "on several surfaces: first SiH₄ dissociates at its bond to H; then the fragment gives H to the face; and in this step the fragment gives H to the face", "what_changes": "the surface", "here": "bare Mo(110)"}, {"series": "on bare Mo(110): SiH₄ loses one H after another, the first as it arrives from the gas", "what_changes": "the number of ligands already lost", "here": 2}], "method": {"slab": "The slab was cut from the bulk crystal, with 4 atomic layers. The lowest 2 are held at the bulk's places. The cell has r²SCAN+rVV10's own lattice constants. For this record DFT relaxed all but the 32 held atoms of the slab's 69 (Mo₆₄SiH₄), in a periodic cell of 10.89 by 10.89 Å at 109° (1.12 nm²) that is 22.5 Å high.", "dft": "Plane-wave PAW DFT in our DFT code, with a cutoff of 510 eV (around which the plane waves fade out), a 3×3 mesh of k-points centred on Γ, Gaussian smearing of 0.2 eV and a dipole correction. Structures were converged on r²SCAN+rVV10's own forces, to 0.03 eV/Å unless a doubt says otherwise, by our optimiser, in which a learned potential only chooses the next point. Each energy is then a single point with a search for lower electronic states, magnetic ones included. The values in rev-vdW-DF2 and RPBE are such single points on r²SCAN+rVV10's structures, and not those methods' own minima or saddles. RPBE has no dispersion term, so can put a state that dispersion binds, as it does a large adsorbed molecule, far too high.", "search": "Paths were searched with the potential PET-MAD (PET-MAD-S 1.6, learned from r²SCAN without spin), with D3(BJ) added. From 6 choices of reacting atoms it relaxed 198 poses with the bonds half made, tried to climb from 12 of them to saddles, and drove the bonds from 20 other starts, and found 20 paths, repeats included. The choices were of these sorts: towards a MoH bonded to ten Mo and one Si; towards a Mo atom bonded to ten Mo; towards a Mo atom bonded to ten Mo and one Si. A second learned potential made 130 further searches for saddles. The path that is given began as the second potential's proposal. 7 of the lowest paths were then tried in DFT. The record gives one that runs downhill from the gas if there is one, and otherwise the lowest, preferring those without side reactions. Each saddle has a negative curvature in DFT, and was followed down on both sides. A lower path, or another reaction altogether, may exist.", "zero_point_terms": "They are harmonic, from the vibrations of 10 atoms at and around the reacting bonds, with all the others held. Each is for r²SCAN+rVV10's own states, and needn't suit a method whose value is between others.", "warnings": "The optimiser's points go through the program's interface for dynamics, which can warn of a trajectory's energy whenever the search jumps to an unrelated structure. A real change of electronic state at a given structure shows against its single point, and is then listed as a doubt."}, "known_errors": ["This sort of step hasn't been checked against measurements. Where 17 of our saddles' energies from the gas were set against experiments, mostly for small molecules on silicon and metals, r²SCAN+rVV10 was off by 0.38 eV on average (70% of their mean size), and too low in 16. On the same structures the error was 0.30 eV (55%) in rev-vdW-DF2, 0.28 eV (51%) in RPBE.", "In 97 random steps of this kind, searched with one potential, a second search with twice the tries found a path more than 0.1 eV lower, or one with no barrier, in 16, where barriers averaged 0.9 eV. Three slower ones hadn't ended, and neither search can find a mechanism that wasn't among its routes.", "On our structures, mostly of non-metals, VASP's single points repeated 133 of r²SCAN+rVV10's barriers to 0.008 eV on average (1% of their mean size), and 159 reaction energies to 0.012 eV (1%). A finer k-mesh moved such values by under 0.01 eV on average (under 1%), and by 0.17 eV at most.", "Energies are electronic ones, extrapolated to no smearing, with no zero-point, thermal or entropy terms and no spin–orbit coupling. They hold for this slab and coverage, and the slab's size wasn't varied for this case."], "reacting_bonds": {"site_and_mechanism": "towards a Mo atom bonded to ten Mo", "bonds_to_break": ["Si65–H69"], "pairs_that_the_search_drew_together": ["H69–Mo50"]}, "outcome": "One saddle was found on the path.", "values": [{"quantity": "barrier", "definition": "The energy of the saddle less that of the surface before the step.", "eV": {"r²SCAN+rVV10": 0.01, "rev-vdW-DF2": 0.02, "RPBE": 0.03}, "agreement": "The slab's 2 methods with dispersion span 0.01 eV.", "zero_point_term_to_add_eV": {"r²SCAN+rVV10": -0.05}}, {"quantity": "reverse barrier", "definition": "The energy of the saddle less that of the path's end.", "eV": {"r²SCAN+rVV10": 0.2, "rev-vdW-DF2": 0.19, "RPBE": 0.16}, "agreement": "The slab's 2 methods with dispersion span 0.01 eV, or 5% of r²SCAN+rVV10's value.", "zero_point_term_to_add_eV": {"r²SCAN+rVV10": -0.04}}, {"quantity": "reaction energy", "definition": "The energy of the path's end less that of the surface before the step. It's negative where the step releases energy. The product is the minimum in which this path ends, and may not be the lowest.", "eV": {"r²SCAN+rVV10": -0.19, "rev-vdW-DF2": -0.17, "RPBE": -0.13}, "agreement": "The slab's 2 methods with dispersion agree on the sign, and span 0.02 eV, or 11% of r²SCAN+rVV10's value. RPBE, without dispersion, has the same sign as r²SCAN+rVV10.", "zero_point_term_to_add_eV": {"r²SCAN+rVV10": -0.02}}, {"quantity": "reaction energy to the lowest product found", "definition": "The same equation's energy, to the lowest product of a separate search over sites and conformers, which a learned potential proposed and DFT relaxed. No path to that product was calculated. This case's series take this value. Its route or site, before it relaxed: towards a Mo atom bonded to ten Mo. In it Si65 is bonded to H68, Mo51, Mo56, Mo52 and Mo55; H69 is bonded to Mo50, Mo51 and Mo62.", "eV": {"r²SCAN+rVV10": -0.44, "rev-vdW-DF2": -0.39, "RPBE": -0.36}, "agreement": "The slab's 2 methods with dispersion agree on the sign, and span 0.05 eV, or 11% of r²SCAN+rVV10's value. RPBE, without dispersion, has the same sign as r²SCAN+rVV10."}], "rate_constants": {"about": "log₁₀ of rates in s⁻¹ over one saddle at one site, by harmonic transition-state theory. Each takes its method's energies, and r²SCAN+rVV10's quantum vibrations of the atoms that the zero-point terms cover, with those under 50 cm⁻¹ raised to that. The spread is that of the methods with dispersion. It isn't the whole error, since tunnelling, other paths, anharmonic motion and the other atoms' entropy are left out. None is given where a barrier is too low for the theory, or from a molecule that the method binds by under 3kT. They haven't been checked against measurements, and aren't rates of growth or etching.", "tables": [{"of": "Backwards from the path's end over the saddle.", "rates": [{"celsius": 100, "log10_per_second": {"r²SCAN+rVV10": 10.7, "rev-vdW-DF2": 10.8, "RPBE": 11.3}, "spread_in_decades": 0.1}, {"celsius": 200, "log10_per_second": {"r²SCAN+rVV10": 11.2, "rev-vdW-DF2": 11.3, "RPBE": 11.7}, "spread_in_decades": 0.1}, {"celsius": 300, "log10_per_second": {"r²SCAN+rVV10": 11.6, "rev-vdW-DF2": 11.7, "RPBE": 12.0}, "spread_in_decades": 0.1}, {"celsius": 400, "log10_per_second": {"r²SCAN+rVV10": 11.9, "rev-vdW-DF2": 11.9, "RPBE": 12.2}, "spread_in_decades": 0.0}]}]}, "states": {"about": "All of these are r²SCAN+rVV10's, unless a key names another method. An atom's number is its place in the cell, and a bonded neighbour is any atom within about 1.3 times the sum of the covalent radii, which at a saddle can be a mere contact. Energies count from the surface before the step, with any arriving gas far away. An imaginary wavenumber is from DFT's curvature along a direction that the optimiser's model gave, so its size is a lower limit. Stiff vibrations are the harmonic ones above 1300 cm⁻¹, of the atoms around the reacting bonds alone. A d band's centre is taken from 10 eV below the Fermi level to 5 eV above. The dipole is the whole cell's, and is positive where its positive end is on top.", "in_order": [{"state": "the surface before the step", "is": "a minimum", "energy_eV": 0.0, "lengths_Å": {"Si65–H69": 1.71, "H69–Mo50": 3.04}, "stiff_vibrations_per_cm": [1559, 2181], "bonded_neighbours_Å": {"Mo50": "10 Mo at 2.64 to 3.18", "Si65": "H68 1.49, H69 1.71, Mo51 2.46, Mo56 2.47, Mo52 2.70, Mo55 3.03", "H69": "Si65 1.71, Mo51 1.83"}, "bader_charges_e": {"Mo50": -0.04, "Si65": 0.75, "H69": -0.57}, "work_function_eV": 4.67, "d_band_centres_from_the_fermi_level_eV": {"Mo50": -0.35}, "dipole_e_Å": 0.1}, {"state": "the path's start", "is": "a minimum", "energy_eV": 0.0, "lengths_Å": {"Si65–H69": 1.71, "H69–Mo50": 3.03}}, {"state": "the saddle", "is": "a saddle", "energy_eV": 0.01, "lengths_Å": {"Si65–H69": 1.84, "H69–Mo50": 2.66}, "imaginary_wavenumber_per_cm": 280, "stiff_vibrations_per_cm": [1548, 2177], "bonded_neighbours_Å": {"Mo50": "10 Mo at 2.65 to 3.17", "Si65": "H68 1.49, H69 1.84, Mo51 2.46, Mo56 2.46, Mo52 2.68, Mo55 3.01", "H69": "Mo51 1.83, Si65 1.84"}, "bader_charges_e": {"Mo50": -0.01, "Si65": 0.61, "H69": -0.48}, "work_function_eV": 4.67, "dipole_e_Å": 0.1}, {"state": "the path's end", "is": "a minimum", "energy_eV": -0.19, "lengths_Å": {"Si65–H69": 2.61, "H69–Mo50": 1.96}, "stiff_vibrations_per_cm": [2161], "bonded_neighbours_Å": {"Mo50": "H69 1.96, 10 Mo at 2.66 to 3.18", "Si65": "H68 1.49, Mo56 2.43, Mo51 2.48, Mo52 2.63, Mo55 2.99", "H69": "Mo51 1.92, Mo50 1.96, Mo55 2.08"}, "bader_charges_e": {"Mo50": 0.08, "Si65": 0.38, "H69": -0.45}, "work_function_eV": 4.72, "dipole_e_Å": 0.07, "other_bonds_since_the_reactants": "Mo55–H69 formed"}]}, "structures": {"about": "Positions in Å of the reacting groups and the atoms that hold them, with the vacuum along +z. The slab is periodic in its plane, so two bonded atoms may be printed a cell apart. The minima and saddles are r²SCAN+rVV10's.", "the path's start": "Mo50 6.36 -2.59 12.60; Mo51 5.43 -0.03 12.61; Mo52 4.56 2.56 12.70; Mo55 8.19 0.01 12.63; Mo56 7.28 2.60 12.64; Si65 6.20 1.37 14.48; H68 6.28 1.36 15.97; H69 5.68 -0.26 14.41", "the saddle": "Mo50 6.36 -2.58 12.60; Mo51 5.42 -0.03 12.59; Mo52 4.56 2.55 12.72; Mo55 8.19 0.01 12.64; Mo56 7.29 2.61 12.63; Si65 6.21 1.36 14.46; H68 6.35 1.23 15.93; H69 6.18 -0.46 14.20", "the path's end": "Mo50 6.36 -2.60 12.60; Mo51 5.41 -0.05 12.62; Mo52 4.56 2.55 12.71; Mo55 8.16 0.01 12.68; Mo56 7.30 2.65 12.62; Si65 6.20 1.45 14.43; H68 6.33 1.27 15.91; H69 6.66 -1.01 13.71"}, "run_times": ["search for the lowest product with the learned potential PET-MAD and D3(BJ), 3 runs (69 atoms): 135 to 297 s each on 16 vCPUs (AMD EPYC, Intel Xeon).", "first guesses at the step's saddles with the learned potential PET-MAD and D3(BJ), 3 runs (69 atoms): 149 to 258 s each on 16 vCPUs (AMD EPYC, Intel Xeon).", "relaxations with a learned potential, and not DFT, 3 runs (69 atoms): 15 to 33 s each on one shared H100.", "checks of the proposed structures with the learned potential PET-MAD and D3(BJ), 4 runs (69 atoms): 10 to 47 s each on 8 vCPUs (AMD EPYC, Intel Xeon).", "r²SCAN+rVV10 relaxation in our DFT code, with the learned potential PET-MAD choosing the steps, 13 runs (64 to 69 atoms): 86 to 1,178 s each on 16 vCPUs (AMD EPYC, AMD EPYC 9755, Intel Xeon).", "r²SCAN+rVV10 single point in our DFT code, with a search for lower electronic states, 16 runs (64 to 69 atoms): 402 to 1,554 s each on 16 vCPUs (AMD EPYC, AMD EPYC 9755, Intel Xeon).", "r²SCAN+rVV10 relaxation of a molecule in our DFT code, with the learned potential PET-MAD choosing the steps (5 atoms): 16 s on 8 vCPUs (AMD EPYC).", "r²SCAN+rVV10 single point of a molecule in our DFT code, with a search for lower electronic states (5 atoms): 19 s on 8 vCPUs (AMD EPYC).", "search for the step's paths with the learned potential PET-MAD and D3(BJ) (69 atoms): 833 s on 16 vCPUs (AMD EPYC).", "searches for saddles and their ends with a learned potential, and not DFT, 3 runs (69 atoms): 5 to 100 s each on one shared H100.", "turning groups about their bonds, with no energies: 2 s on 4 vCPUs (AMD EPYC).", "r²SCAN+rVV10 search for saddles and their ends in our DFT code, with the learned potential PET-MAD choosing the steps (69 atoms): 5,453 s on 16 vCPUs (AMD EPYC 9755).", "rev-vdW-DF2 single point in our DFT code, with a search for lower electronic states, 2 runs (69 atoms): 275 to 506 s each on 16 vCPUs (Intel Xeon).", "RPBE single point in our DFT code, with a search for lower electronic states, 2 runs (69 atoms): 269 to 395 s each on 16 vCPUs (AMD EPYC, Intel Xeon).", "rev-vdW-DF2 single points on 2 structures in our DFT code, with a search for lower electronic states (69 atoms): 1,239 s on 16 vCPUs (Intel Xeon).", "RPBE single points on 2 structures in our DFT code, with a search for lower electronic states (69 atoms): 1,056 s on 16 vCPUs (Intel Xeon).", "r²SCAN+rVV10 force constants by finite differences in our DFT code, 3 runs (69 atoms): 1,285 to 2,345 s each on 16 vCPUs (AMD EPYC, Intel Xeon)."]}